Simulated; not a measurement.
{"formula": "VBr2", "space_group": "P-3m1", "property": "effective masses", "method": {"name": "r²SCAN+U+rVV10 without spin–orbit coupling or phonons, as the bare bands' conductivity masses, averaged over each edge's carriers at 300 K", "program": "The DFT code and BoltzTraP2 26.3.1"}, "notes": ["A carrier's mass is the harmonic mean over directions.", "The distance to the next band is the least at one k-point, among the states within 0.1 eV of the edge.", "The masses are averaged over magnetic domains.", "The moments are held in their order, which a real crystal may have lost at 300 K. Another order, even of nearly the same energy, can halve or double a heavy mass.", "The magnetic cell is 4 times as large as the crystal's primitive cell. That folds the bands, so the next band can be the same one, brought from another wavevector.", "These masses can depend strongly on the U, and with the same U two codes differed by a quarter in one of our tests. Real carriers in such a crystal may hop as small polarons, which are left out.", "The remaining notes are on the crystal's structure and ground state.", "A non-collinear magnetic order, of which none was calculated, may be lower.", "In our tests on five chlorides and bromides, the gap in r²SCAN with a U was up to 1.5 eV too narrow.", "r²SCAN+U+rVV10 can choose the wrong magnetic order, or give one to a crystal that really has none."], "caution": "Some of these results are doubtful; see the notes after them.", "structure": {"cell": {"a": 3.775, "c": 6.22}, "sites": [["V", "1a", 0, 0, 0], ["Br", "2d", "1/3", "2/3", 0.2415]], "relaxed_in": "r²SCAN+U+rVV10 (U = 1 eV on V)", "starting_structure": "a calculated one from the Materials Project"}, "values": {"electron_mass_mₑ": 3.5, "electron_masses_by_direction_mₑ": {"in the ab plane": 2.9, "along c": 5.9}, "electron_density_of_states_mass_mₑ": 8.7, "effective_density_of_conduction_states_at_300_K_per_cm3": 6.5e+20, "distance_to_the_next_conduction_band_of_its_spin_eV": 0.0, "hole_mass_mₑ": 9.3, "hole_masses_by_direction_mₑ": {"in the ab plane": 7.2, "along c": 24}, "hole_density_of_states_mass_mₑ": 13, "effective_density_of_valence_states_at_300_K_per_cm3": 1.2e+21, "distance_to_the_next_valence_band_of_its_spin_eV": 0.0}, "ground_state": {"method": "r²SCAN+U+rVV10", "program": "dft", "energy_above_hull_meV_per_atom": 0, "magnetic_order": "antiferromagnetic"}, "notes_on_the_results": {"notes": ["The remaining notes are on the crystal's structure and ground state.", "In its magnetic order, a distortion strains the crystal by up to 0.5% and shifts atoms by up to 0.03 Å, which is averaged out in the structure that is given."], "on_the_method": {"known_error": "We have no test on magnets or on bands as narrow as its electrons' and holes', whose masses depend strongly on the functional and the U, and whose real carriers often hop as small polarons."}}, "run_times": {"this_property": ["r²SCAN+U+rVV10 single point with band energies, 7 runs (12 atoms, 144 k-points, spin-polarised): from 8 s (bands at 5 k-points) to 45 s (bands at 320 k-points) on 16 vCPUs (AMD EPYC), summing to 3.1 min.", "BoltzTraP2, band interpolation and Boltzmann transport (12 atoms, 20 bands, 580 irreducible k-points): 34 s on 4 vCPUs (AMD EPYC).", "Together these used 53 vCPU-minutes."]}}